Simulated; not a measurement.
{"formula": "Ge2ON2", "space_group": "Cmc2_1", "property": "point defect", "of": {"defect": "F on O's site"}, "method": {"name": "DD-RSH-CAM supercell at one k-point, with the atoms held where r²SCAN left them after a search in PBEsol, and corrected for its size", "program": "VASP 6.6.1, with our DFT code for the band gap and the permittivities, and pydefect 0.10.1 for the correction", "known_error": "Seventeen donors' levels were 0.19 eV from measured ones on average, but the six deeper than 0.1 eV were 0.4 off and the worst 1.7."}, "notes": ["Charges from +1 to −3 were calculated, in a supercell of 60 atoms whose images lie 9.8 Å apart. There, at one mean-value k-point, away from Γ, VASP relaxed 19 defect structures with PBEsol, and then, with r²SCAN, the best at each charge that the defect held. A relaxation stops, often at its first step in the second functional, once it is predicted to gain under 4 meV more in the first or 8 meV in the second, and that gain is counted. One that runs out of steps may have up to 50 meV left. The size correction (after Kumagai and Oba) uses a static permittivity of 6.6 to 7.6 by axis.", "Only the nearest neighbours are listed, so longer bonds may be left out.", "In our tests on nine oxides of Zn, Cd or main-group metals, DD-RSH-CAM's gap was always wider than the measured one, by 0.7 eV on average. So this gap may be too wide, and levels may lie nearer one edge or both than is given.", "The remaining notes are on the crystal's structure and ground state.", "The gap in r²SCAN is typically 20 to 30% too narrow, by our tests."], "caution": "Some of these results are doubtful; see the notes after them.", "structure": {"cell": {"a": 9.33, "b": 5.775, "c": 5.124}, "sites": [["Ge", "8b", 0.1751, 0.1542, 0], ["O", "4a", 0, 0.2404, 0.0817], ["N", "8b", 0.2083, 0.1283, 0.6508]], "relaxed_in": "r²SCAN", "starting_structure": "a measured one from the Crystallography Open Database"}, "values": {"host_band_gap_eV": 5.72, "stable_charges": [1, -1], "transition_levels": [{"charges": "+1/-1", "above_valence_band_eV": 4.21, "below_conduction_band_eV": 1.5}]}, "ground_state": {"method": "r²SCAN", "program": "our DFT code", "energy_above_hull_meV_per_atom": 4, "magnetic_order": "none"}, "notes_on_the_results": {"notes": ["VASP then ran DD-RSH-CAM on six of the defect's structures and on the perfect cell, with the atoms held. Those are the states that were stable in r²SCAN or might become so, and the hybrid hasn't tested any other charge. The valence-band top is the perfect cell's highest level, moved by r²SCAN's step from its k-point to the true top, and the gap of 5.7 eV is DD-RSH-CAM's by our DFT code. DD-RSH-CAM's share of exact exchange falls from 100% at short range to 26% at long range, which is the inverse of the crystal's electronic permittivity, and is half way between at 0.4 Å.", "As the Fermi level rises through the gap, the defect's charge goes from +1 to −1. (+1/−1) lies 4.21 eV above the valence-band top and 1.50 eV below the conduction-band bottom. It takes more than one electron at once (negative U), and there the charge 0 lies 0.84 eV higher.", "Counting from the valence-band top, the study from r²SCAN's energies, in HSE06's gap of 4.4 eV, has (+1/−1) at 3.04 eV. That puts (+1/−1) 1.39 eV below HSE06's conduction-band bottom.", "At a charge of +1, it has 2 Ge at 1.92 Å, where O had 2 Ge at 1.76 Å. At a charge of −1, it has 4 Ge at 2.21 to 2.49 Å and 4 N at 2.60 to 2.69 Å, where O had 2 Ge at 1.76 Å, and lies 1.5 Å off the site.", "At a charge of −1, DD-RSH-CAM leaves a force of 1.0 eV/Å, net of any in the perfect cell, on an atom, so that state might gain up to some tenths of an eV by relaxing.", "The remaining notes are on the crystal's structure and ground state.", "Only estimates put some other structures of this formula higher, so one may still be lower. They rest partly on a stored DFT result in VASP's r²SCAN, shifted by a fit to the scale of our DFT code's r²SCAN, and partly on structures that a learned potential relaxed, and DFT didn't."]}, "run_times": {"this_property": ["Our DFT code, r²SCAN DFPT permittivity and Born charges with their ground state (10 atoms, 72 k-points, further k-points of its own for the field's response): 17 s on 16 vCPUs (Intel Xeon).", "Our DFT code, RPA@r²SCAN dielectric matrix at one q-point with its ground state (10 atoms, 4 k-points, 1,239 empty bands, 150 eV screening cutoff): 22 s on 16 vCPUs (AMD EPYC).", "Our DFT code, DD-RSH-CAM single point (10 atoms, 48 k-points): 25 s on 16 vCPUs (AMD EPYC).", "Our DFT code, DD-RSH-CAM's screened stand-in single point with band energies (10 atoms, 48 k-points, bands at 2 k-points): 54 s on 16 vCPUs (AMD EPYC).", "Our DFT code, r²SCAN single point (10 atoms, 72 k-points): 11 s on 4 vCPUs (AMD EPYC).", "Our DFT code, HSE06 single point with band energies (10 atoms, 48 k-points, bands at 2 k-points): 41 s on 16 vCPUs (AMD EPYC).", "Our DFT code, r²SCAN single point with band energies (10 atoms, 180 k-points, bands at 4 k-points): 15 s on 4 vCPUs (AMD EPYC).", "Our DFT code, r²SCAN DFPT Γ-point phonons, permittivity and Born charges with their ground state (10 atoms, 72 k-points, further k-points of its own for the field's response): 11 s on 16 vCPUs (AMD EPYC).", "pydefect, finite-size charge corrections, 27 runs: 2 to 3 s each on 4 vCPUs, summing to 58 s.", "Its runs, timed or not, include those on the perfect crystal, and the semilocal search for the defect's structures."]}}